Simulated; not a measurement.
{"formula": "Cs2KF4", "space_group": "I4/mmm", "property": "magnetic ground state among collinear orders", "method": {"name": "r²SCAN", "program": "dft", "known_error": "On oxides and halides that come out as metals without a U in our tests, it told rightly whether a magnet has a net moment or is an antiferromagnet in 25 of 44, and gave moments to 32 of 38 that have no magnetic order. Its competing phases and elements may have used any of our builds. Put on one zero, their energies agreed within 0.13 meV per atom in nine of ten, but about one magnetic run in fifty ended in another state."}, "notes": ["The moments are spins alone, and a site's is that within a sphere whose radius is about 0.4 of its atom's shortest bond.", "A label such as F1 counts that element's sites, in the structure's order.", "r²SCAN can give a metal moments that are too large, or that the real one lacks, and can choose the wrong order."], "caution": "Some of these results are doubtful; see the notes after them.", "values": {"magnetic_order": "ferromagnetic", "kind_of_order_is_decided_in_this_method": false, "net_moment_μB_per_formula_unit": 1.0, "magnetisation_T": 0.067, "site_moments_μB": {"F1": 0.2, "F2": 0.28}, "spin_polarisation_at_fermi_level_percent": -100, "whole_band_gap_of_the_insulating_spin_eV": 7.32, "list_of_orders": [{"order": "parallel spins", "energy_meV_per_magnetic_atom": 0}, {"order": "spins opposed in none of the F1–F1 pairs at 3.43 Å, all of the F1–F2 pairs at 3.52 Å, all of the F2–F2 pairs at 4.12 Å and none at 5.10 Å", "energy_meV_per_magnetic_atom": 1.0}, {"order": "spins opposed in all of the F1–F1 pairs at 3.43 Å, half of the F1–F2 pairs at 3.52 Å, none of the F2–F2 pairs at 4.12 Å and none at 5.10 Å", "energy_meV_per_magnetic_atom": 1.3}]}, "structure": {"cell": {"a": 4.847, "c": 14.769}, "sites": [["Cs", "4e", 0, 0, 0.3632], ["K", "2a", 0, 0, 0], ["F", "4c", 0, 0.5, 0], ["F", "4e", 0, 0, 0.1727]], "relaxed_in": "r²SCAN", "starting_structure": "a calculated one from the Alexandria database"}, "ground_state": {"method": "r²SCAN", "program": "dft", "energy_above_hull_meV_per_atom": 112}, "notes_on_the_results": {"notes": ["By their coarse meshes of k-points, the list's energies can be several meV off.", "The polarisation is averaged over about 0.1 eV, and is negative since it favours the minority spin.", "The magnetic order is undecided, since the lowest states are too close to rank with confidence. One of them has opposed spins and no net moment, and the values are for another.", "This is the lowest state found from 14 collinear starts. The list's distances and energies, per F, are from rougher runs with fewer k-points, on the structure relaxed from parallel spins. With the full k-points, and relaxed only where that promised a gain, the best other state lies 1.0 meV per F higher. The list leaves out further states, from +1.8 up.", "It is a half-metal, with its gap in the majority spin. The crystal's carriers and moments are those of holes in its anions' p bands. A functional without exact exchange spreads such holes too far, and so can a hybrid on the same symmetric structure. A real crystal would probably trap them, on single anions or in bonds between two, and not be a magnetic metal."]}}